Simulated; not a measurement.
{"what": "The passage of one O atom through monolayer 1H-WSe₂ with two Se vacancies, one in each face and as close as they can be.", "series": ["Non-metal atoms through monolayer 1H-WSe₂ with two Se vacancies, one in each face and as close as they can be (the atom changes)", "O atoms through openings in monolayer 1H-WSe₂ (the opening changes)", "O atoms through sheets with two chalcogen vacancies, one in each face and as close as they can be (the sheet changes)"], "method": "Plane-wave PAW DFT in VASP 6.6.1, with Gaussian smearing of 0.01 eV, and a correction of the energy for the cell's dipole. Structures, and every value that names no other method, are from r²SCAN+rVV10 on Γ alone, at its own lattice constant. Structures, paths and vibrations are on quicker settings (450 eV, coarser grids and softer datasets), and the values under energies are single points at 500 eV. At each minimum and top the next lower total moment was tried too. So was the next higher, if the free guest and the empty sheet have that much, if moments were opposed, or if the gap for turning a spin was under 1.2 eV. Where a low-lying state had two or more unpaired electrons on separate atoms, one start with those opposed was tried as well. The values of HSE06+D3(BJ), rev-vdW-DF2, RPBE+D3(0) are single points at those structures, from r²SCAN+rVV10's lowest spin state and any of another total within 0.4 eV, and not their own minima or saddles. D3 is added by the library dftd3, with no three-body term. Each value under energies includes the change that r²SCAN+rVV10 gave on a shifted 2×2 k-mesh. The periodic cell is neutral, with one guest, and the sheet free-standing, with no substrate or field. Spin is collinear, with no spin–orbit coupling. Energies are static, with no zero-point or thermal terms, except where they say so.", "search": "The learned potential PET-MAD-S 1.6 proposed the structures: it dropped the atom on up to ten spots of each face (or of one, where they're alike) and put it at 16 random places in the sheet, all within 2.5 Å of the defect's middle, and relaxed 4 ways through, of which 1 had its minima relaxed in DFT. The minima and tops given here were then relaxed in r²SCAN+rVV10, with every atom free and the cell fixed, by our own optimiser. A hop's images were roughly relaxed across it, each with a spring to its proposed place, and its saddle was then converged with no spring. A saddle's order was tested only in the guest's own vibrations. The atom was also dropped into the widest channel in r²SCAN+rVV10 itself, and straight over the potential's best landing if that lay within the sheet and no other drop had reached it. The path is the lowest over all those hops, which may be joined through copies by symmetry. Hops that looked far lower than the highest weren't climbed. No path was tried on which the atom stays behind in place of one of the sheet's, or carries one away, so a lower route may exist.", "lab_check": "This kind missed its only measured barrier: r²SCAN+rVV10 gives 4.2 eV for H through flat graphene, four times the 1.0 eV that one lab infers for it (Sun et al., arXiv:1912.09220), perhaps of another process. H's binding to graphene is within 3% of a value inferred from its lifetime on graphite, and Si's bond in graphene's vacancy within 4% of its imaged length. Six of seven observed sites or moments are right. The exception is H on h-BN, which is seen on B in a thin film, and here rests unbonded. Nothing is checked for the chalcogenides, or for a barrier at a defect.", "known_errors": "The search can miss a lower path or minimum. Two random cases that were searched again, harder and from another seed, gave the same within 1 meV, which is too few to say how often. The cell's size is still untested for atoms. The other functionals are at the main one's lattice constant, so part of their spread is strain. In graphene and h-BN, RPBE gains about 0.8 eV for each Å by which the sheet's bonds lengthen in all, which can be most of a low barrier, and rev-vdW-DF2 a third of that. ", "definitions": "A minimum counts if the guest has pulled none of the sheet's atoms from its place and lies within 3.3 Å of the defect's axis, or else only where no other was found. A landing is the lowest such one that an atom dropped from that side relaxed into, which can lie within the sheet, or any lower one on the paths at over 2.2 Å from the middle on that side, if the way from there has the same top. A barrier is the path's top over that landing, so it leaves out the energy to get away again afterwards. The binding energy is the free atom's and the empty sheet's, less that of the deepest minimum that counts, which needn't lie on the path. A height is over the sheet's middle plane, as that lies about the atom.", "empty_sheet": {"cell": "W27Se52", "lattice_constant_A": 3.304, "faces_are_alike": true, "widest_straight_channel_radius_to_the_nuclei_A": 1.79, "cell_moment_muB": 0, "gap_between_the_cells_levels_at_Γ_eV": {"r²SCAN+rVV10": 1.29, "HSE06+D3(BJ)": 1.69}, "about": "It was relaxed from the lowest form that an earlier search, in our DFT code, had found from starts near the plain cut. One whose atoms have hopped to other sites could be lower.", "largest_move_as_the_opening_relaxed_A": 0.29}, "free_atom_moment_muB": {"r²SCAN+rVV10": 2.0, "HSE06+D3(BJ)": 2.0, "rev-vdW-DF2": 2.0, "RPBE+D3(0)": 2.0}, "outcome": "In r²SCAN+rVV10 the top lies 5.5 eV under the free atom, so the barrier and any rate are only those of moving between two bound sites, and not of getting free. In r²SCAN+rVV10 the cell's moment is 0 μB at the upper landing and 2 at the top, so the barrier assumes that the spin changes freely on the way. In r²SCAN+rVV10 the opening holds the atom 4.7 eV more tightly than the perfect sheet's face does, so getting away costs more than passing.", "energies": {"barrier_from_above_eV": {"r²SCAN+rVV10": 1.57, "HSE06+D3(BJ)": 1.48, "rev-vdW-DF2": 1.74, "RPBE+D3(0)": 1.78}, "binding_energy_eV": {"r²SCAN+rVV10": 7.06, "HSE06+D3(BJ)": 6.84, "rev-vdW-DF2": 7.25, "RPBE+D3(0)": 6.66}, "top_over_the_free_atom_eV": {"r²SCAN+rVV10": -5.49, "HSE06+D3(BJ)": -5.36, "rev-vdW-DF2": -5.51, "RPBE+D3(0)": -4.87}, "deepest_minimum_over_half_a_molecule_of_O₂_eV": {"r²SCAN+rVV10": -4.25, "HSE06+D3(BJ)": -4.16, "rev-vdW-DF2": -4.19, "RPBE+D3(0)": -3.78}, "top_over_half_a_molecule_of_O₂_eV": {"r²SCAN+rVV10": -2.69, "HSE06+D3(BJ)": -2.68, "rev-vdW-DF2": -2.45, "RPBE+D3(0)": -1.99}, "deepest_minimum_over_an_adatom_on_the_perfect_sheet_eV": {"r²SCAN+rVV10": -4.68, "HSE06+D3(BJ)": -4.67, "rev-vdW-DF2": -4.53, "RPBE+D3(0)": -4.17}, "top_over_an_adatom_on_the_perfect_sheet_eV": {"r²SCAN+rVV10": -3.11, "HSE06+D3(BJ)": -3.19, "rev-vdW-DF2": -2.79, "RPBE+D3(0)": -2.39}}, "agreement": {"barrier_from_above": "The 4 functionals span 0.30 eV (19% of r²SCAN+rVV10's value), and agree on the sign.", "binding_energy": "The 4 functionals span 0.59 eV (8% of r²SCAN+rVV10's value), and agree on the sign.", "top_over_the_free_atom": "The 4 functionals span 0.64 eV (12% of r²SCAN+rVV10's value), and agree on the sign."}, "the_guest's_vibrations_per_cm": {"about": "Harmonic, and negative where imaginary. The sheet is held still, so the top's lowest, which is taken as the one along the path, can be real. Those under about 100, or 200 for H, are within the noise.", "at_the_landing_from_above": [476, 487, 567], "at_the_top": [-185, 480, 484]}, "what_zero_point_energy_would_add_to_the_barrier_eV": -0.04, "rates": {"about": "Passages a second of an atom at the upper landing, by harmonic transition-state theory with no tunnelling: the prefactor times exp(−barrier/kT). The prefactor has only the guest's own vibrations and zero-point energy, with the sheet held still and soft or imaginary modes taken as at least 50 cm⁻¹, so it's rough, by a factor of ten or more. It leaves out getting away on the far side, and the atom's leaving, pairing or etching the sheet by easier ways.", "at_25_C": {"log10_of_the_prefactor_per_s": 13.4, "log10_of_the_rate_per_s": {"r²SCAN+rVV10": -13.2, "HSE06+D3(BJ)": -11.7, "rev-vdW-DF2": -16.1, "RPBE+D3(0)": -16.7}, "spread_in_decades": 5.1}, "at_400_C": {"log10_of_the_prefactor_per_s": 13.3, "log10_of_the_rate_per_s": {"r²SCAN+rVV10": 1.5, "HSE06+D3(BJ)": 2.2, "rev-vdW-DF2": 0.2, "RPBE+D3(0)": -0.1}, "spread_in_decades": 2.2}}, "landing_from_above": {"height_A": 1.17, "nearest_neighbours_A": {"W": [2.05, 2.05, 2.05]}, "moment_in_the_guest's_paw_sphere_muB": 0.0, "guest_bader_charge_e": -1.1, "largest_move_of_a_sheet_atom_A": 0.07, "cell_moment_muB": 0, "gap_between_the_cells_levels_at_Γ_eV": {"r²SCAN+rVV10": 1.36, "HSE06+D3(BJ)": 1.75}}, "top_of_the_path": {"height_A": 0.0, "nearest_neighbours_A": {"W": [2.0, 2.0, 2.0]}, "moment_in_the_guest's_paw_sphere_muB": 0.08, "guest_bader_charge_e": -1.19, "largest_move_of_a_sheet_atom_A": 0.38, "sheet_bonds_opened": ["W–W from 2.80 to 3.46 Å", "W–W from 2.80 to 3.46 Å", "W–W from 2.80 to 3.46 Å"], "cell_moment_muB": {"r²SCAN+rVV10": 2.0, "HSE06+D3(BJ)": 2.0, "rev-vdW-DF2": 2.0, "RPBE+D3(0)": 2.0}, "largest_opposed_moments_in_the_atoms'_spheres_muB": {"HSE06+D3(BJ)": [0.58, -0.1]}, "gap_between_the_cells_levels_at_Γ_eV": {"r²SCAN+rVV10": 0.65, "HSE06+D3(BJ)": 1.12}, "energy_of_deforming_the_sheet_alone_eV": 1.95}, "path": {"about": "From above to below, in r²SCAN+rVV10 on the quicker settings and the coarser mesh. Energies count from the landing from above, and the images' include the smearing's entropy. Images are only roughly relaxed, on springs, and can lie a few per cent over a saddle. Of two humps in a hop that mirror each other only one was climbed.", "steps": [{"minimum_eV": 0.0, "height_A": 1.17, "nearest_neighbours_A": {"W": [2.05, 2.05, 2.05]}}, {"hop": "climbed", "top_eV": 1.5, "images_height_A": [1.17, 0.73, 0.0, -0.74, -1.17], "images_eV": [0.0, 0.9, 1.5, 0.9, 0.0], "images_cell_moment_muB": [0.0, 0.0, 2.0, 0.0, 0.0]}, {"minimum_eV": 0.0, "height_A": -1.17, "nearest_neighbours_A": {"W": [2.05, 2.05, 2.05]}}], "crosses_this_far_from_the_axis_A": 0.0}, "structures": {"about": "Cartesian positions in Å, from r²SCAN+rVV10, of the guest and then of 24 of the sheet's atoms about its way.", "cell": [[14.869, 8.585, 0.0], [-14.869, 8.585, 0.0], [0.0, 0.0, 17.0]], "empty": ["W 3.25 -1.88 0.00", "W 1.40 0.81 0.00", "Se 3.16 0.02 1.65", "Se 3.16 0.02 -1.65", "W 4.90 0.95 0.00", "W -1.40 0.81 0.00", "W -3.28 3.76 0.00", "Se -1.60 2.73 1.65", "Se -1.60 2.73 -1.65", "W 0.00 3.75 0.00", "Se 1.60 2.73 1.65", "Se 1.60 2.73 -1.65", "W 3.28 3.76 0.00", "W -1.62 -4.72 0.00", "W -3.25 -1.88 0.00", "Se -1.56 -2.75 1.65", "Se -1.56 -2.75 -1.65", "W 1.62 -4.72 0.00", "W 0.00 -1.62 0.00", "Se 1.56 -2.75 1.65", "Se 1.56 -2.75 -1.65", "W -4.90 0.95 0.00", "Se -3.16 0.02 1.65", "Se -3.16 0.02 -1.65"], "landing_from_above": ["O 0.00 0.00 1.18", "W 3.26 -1.88 0.01", "W 1.46 0.84 0.00", "Se 3.20 0.02 1.66", "Se 3.19 0.01 -1.65", "W 4.90 0.96 0.00", "W -1.45 0.84 0.00", "W -3.28 3.77 0.00", "Se -1.61 2.76 1.66", "Se -1.60 2.75 -1.65", "W 0.00 3.76 0.01", "Se 1.61 2.75 1.66", "Se 1.60 2.75 -1.65", "W 3.28 3.77 0.00", "W -1.62 -4.72 0.00", "W -3.26 -1.88 0.01", "Se -1.58 -2.78 1.66", "Se -1.58 -2.76 -1.65", "W 1.62 -4.72 0.00", "W 0.00 -1.68 0.00", "Se 1.58 -2.78 1.66", "Se 1.58 -2.76 -1.65", "W -4.90 0.95 0.00", "Se -3.19 0.02 1.66", "Se -3.19 0.01 -1.65"], "top_of_the_path": ["O 0.00 0.00 0.00", "W 3.25 -1.88 0.00", "W 1.73 1.00 0.00", "Se 3.27 0.01 1.69", "Se 3.27 0.01 -1.69", "W 4.95 0.93 0.00", "W -1.73 1.00 0.00", "W -3.28 3.82 0.00", "Se -1.64 2.82 1.69", "Se -1.64 2.82 -1.69", "W 0.00 3.75 0.00", "Se 1.64 2.83 1.69", "Se 1.64 2.83 -1.69", "W 3.28 3.82 0.00", "W -1.67 -4.75 0.00", "W -3.25 -1.88 0.00", "Se -1.63 -2.83 1.69", "Se -1.63 -2.83 -1.69", "W 1.67 -4.75 0.00", "W 0.00 -2.00 0.00", "Se 1.63 -2.83 1.69", "Se 1.63 -2.83 -1.69", "W -4.95 0.93 0.00", "Se -3.27 0.01 1.69", "Se -3.27 0.01 -1.69"]}, "run_times": ["r²SCAN+rVV10 relaxations of the perfect sheet's unit in VASP, at eight lattice constants (3 atoms): 619 s on 32 vCPUs (AMD EPYC).", "r²SCAN+rVV10 relaxation in VASP, with any trials of other spin states, 6 runs (79 to 80 atoms): 591 to 14,075 s each on 32 vCPUs (AMD EPYC, Intel Xeon).", "a search for resting places and paths, by the learned potential PET-MAD-S 1.6 (80 atoms): 886 s on 8 vCPUs (AMD EPYC).", "r²SCAN+rVV10 relaxation of one image across its path, in VASP, 8 runs (80 atoms): 3,233 to 11,530 s each on 16 vCPUs (AMD EPYC, Intel Xeon).", "r²SCAN+rVV10 search for a saddle in VASP, with the guest's vibrations and any trials of other spin states there, 2 runs (80 atoms): 8,414 to 8,755 s each on 32 vCPUs (Intel Xeon).", "r²SCAN+rVV10 search for the lowest crossing of two spin states, in VASP (80 atoms): 9,228 s on 32 vCPUs (AMD EPYC).", "single points in VASP, with any trials of other spin states, by r²SCAN+rVV10, rev-vdW-DF2, RPBE+D3(0), 4 runs (1 to 80 atoms): 712 to 19,331 s each on 16 vCPUs (AMD EPYC, Intel Xeon).", "single points in VASP, with any trials of other spin states, by r²SCAN+rVV10, HSE06+D3(BJ), 3 runs (79 to 80 atoms): 3,016 to 19,863 s each on 32 vCPUs (AMD EPYC, Intel Xeon).", "single points in VASP, with any trials of other spin states, by r²SCAN+rVV10 (79 atoms): 5,470 s on 16 vCPUs (AMD EPYC).", "the guest's vibrations by finite differences, in r²SCAN+rVV10, in VASP (80 atoms): 2,360 s on 16 vCPUs (AMD EPYC).", "single points of the free guest in VASP, with no result as it ran out of memory: 598 s on 8 vCPUs (AMD EPYC).", "single points in VASP, with any trials of other spin states, by r²SCAN+rVV10, HSE06+D3(BJ), 2 runs (1 to 2 atoms): 628 to 750 s each on 8 vCPUs (AMD EPYC).", "single points in VASP, with any trials of other spin states, by r²SCAN+rVV10 (1 atoms): 135 s on 8 vCPUs (AMD EPYC).", "r²SCAN+rVV10 relaxation in VASP, with any trials of other spin states (2 atoms): 500 s on 8 vCPUs (AMD EPYC).", "single points in VASP, with any trials of other spin states, by r²SCAN+rVV10, rev-vdW-DF2, RPBE+D3(0) (2 atoms): 1,079 s on 8 vCPUs (AMD EPYC)."]}